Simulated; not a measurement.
{"formula": "CaEu2IrO6", "space_group": "P2_1/c", "property": "Bader charges", "method": {"name": "r²SCAN, with Bader's analysis of the density", "program": "our DFT code", "known_error": "In our tests on over 100 crystals, our DFT code's and VASP's mean charges of an element differed by 0.01 e in the median, and by about 0.3 e at most, in perchlorates, where our DFT code's match a calculation with all the electrons."}, "notes": ["A Bader charge is not an oxidation state: in a salt it's usually smaller, and in an alloy it also counts how the atoms share the space.", "Our own script averages the atoms' charges, and gives any maximum of the density on a bond between two like atoms of a non-metal or metalloid to those atoms.", "Electrons between the atoms, as in an electride, count as an atom's unless the density has a maximum there.", "The values leave out spin–orbit coupling.", "The remaining notes are on the crystal's structure and ground state.", "r²SCAN can make the volume of a compound of divalent Eu 5% too small. It also binds trivalent Eu too weakly, by about 0.6 eV for each Eu atom beyond its usual error, in our test against measurement.", "The magnetic orders were compared without spin–orbit coupling, which is strong on Ir, and can change which is lowest.", "r²SCAN can give a metal moments that are too large, or that the real one lacks, and can choose the wrong order."], "caution": "The crystal's structure or ground state is in some doubt; see the notes after the results.", "values": {"mean_charges_e": {"Ca": 1.54, "Eu": 1.92, "Ir": 1.94, "O": -1.22}, "mean_basin_volumes_Å3": {"Ca": 10.8, "Eu": 16.0, "Ir": 11.4, "O": 13.0}}, "structure": {"cell": {"a": 5.585, "b": 5.862, "c": 9.744, "beta": 124.24}, "sites": [["Ca", "2a", 0, 0, 0], ["Eu", "4e", 0.2712, 0.0644, 0.7513], ["Ir", "2d", 0.5, 0, 0.5], ["O", "4e", 0.1529, 0.0461, 0.2687], ["O", "4e", 0.2687, 0.681, 0.0556], ["O", "4e", 0.3929, 0.2164, 0.0654]], "relaxed_in": "r²SCAN", "starting_structure": "a guess, made by putting other elements into another crystal's structure, and relaxing or resizing it with learned potentials"}, "ground_state": {"method": "r²SCAN", "program": "our DFT code", "energy_above_hull_meV_per_atom": 14, "magnetic_order": "ferrimagnetic"}, "notes_on_the_results": {"notes": ["The remaining notes are on the crystal's structure and ground state.", "Its Eu has a moment of about 6 μB, which marks it as trivalent, or nearly so. The real trivalent ion has no moment in its ground state, since its orbital moment, which is left out here, cancels its spin. r²SCAN also puts its one empty majority-spin 4f level at or just above the Fermi level, which closes any real gap or makes it far too narrow.", "r²SCAN puts europium's filled 4f states too high, which often closes a gap, and then makes its magnetic order unreliable. In that functional the crystal's electrons nearly fill whole bands, so the real one may well be a semiconductor."]}, "run_times": {"this_property": ["Our DFT code, r²SCAN single point with Bader charges (20 atoms, 360 k-points, spin-polarised): 4.0 min on 16 vCPUs (Intel Xeon)."]}}